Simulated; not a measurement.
{"formula": "NaBi2ScO6", "space_group": "R3", "property": "effective masses", "method": {"name": "r²SCAN without spin–orbit coupling or phonons, as the bare bands' conductivity masses, averaged over each edge's carriers at 300 K", "program": "The DFT code and BoltzTraP2 26.3.1", "known_error": "In our tests against HSE06 with spin–orbit coupling, r²SCAN's mean masses were 8% off for the electrons of 12 semiconductors and 13% off for the holes of nine, which were mostly too light."}, "notes": ["A carrier's mass is the harmonic mean over directions.", "The distance to the next band is the least at one k-point, among the states within 0.1 eV of the edge.", "Spin–orbit coupling on its heavy atoms can change the masses markedly.", "Coordinates of k are in the reciprocal axes of the conventional cell.", "The remaining notes are on the crystal's structure and ground state.", "The gap in r²SCAN is typically 20 to 30% too narrow, by our tests."], "values": {"electron_mass_mₑ": 0.54, "electron_masses_by_direction_mₑ": {"in the ab plane": 0.6, "along c": 0.46}, "electron_density_of_states_mass_mₑ": 0.53, "effective_density_of_conduction_states_at_300_K_per_cm3": 9.6e+18, "conduction_bottom_at": "zone-boundary point k = (0, 0, 1.5)", "distance_to_the_next_conduction_band_eV": 3.69, "hole_mass_mₑ": 1.8, "hole_masses_by_direction_mₑ": {"in the ab plane": 6.7, "along c": 0.72}, "hole_density_of_states_mass_mₑ": 6.2, "effective_density_of_valence_states_at_300_K_per_cm3": 3.9e+20, "valence_top_at": "near k = (0.16, −0.16, 1.48)", "distance_to_the_next_valence_band_eV": 1.21}, "structure": {"cell": {"a": 5.603, "c": 15.489}, "sites": [["Na", "3a", 0, 0, 0], ["Bi", "3a", 0, 0, 0.2128], ["Bi", "3a", 0, 0, 0.725], ["Sc", "3a", 0, 0, 0.5172], ["O", "9b", 0.021, 0.3812, 0.7912], ["O", "9b", 0.0643, 0.708, 0.2767]], "relaxed_in": "r²SCAN", "starting_structure": "a calculated one from the Alexandria database"}, "ground_state": {"method": "r²SCAN", "program": "dft", "energy_above_hull_meV_per_atom": 36, "magnetic_order": "none"}, "notes_on_the_results": {"notes": ["The valence band comes within 0.02 eV of its top at the zone-boundary point k = (0, 0, 1.5) too."]}, "run_times": {"this_property": ["r²SCAN single point with band energies, 2 runs (10 atoms, 4×4×4 k-mesh): 10 s (bands at 1 k-point) and 24 s (bands at 74 k-points) on 4 vCPUs (Intel Xeon).", "r²SCAN single point with band energies, 4 runs (10 atoms, 4×4×4 k-mesh): from 10 s (bands at 260 k-points) to 22 s (bands at 320 k-points) on 16 vCPUs (Intel Xeon), summing to 59 s.", "BoltzTraP2, band interpolation and Boltzmann transport (10 atoms, 2 bands, 575 irreducible k-points): 6 s on 4 vCPUs (Intel Xeon).", "Together these used 18 vCPU-minutes."]}}